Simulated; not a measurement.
{"formula": "Ba2BN2F", "space_group": "Pnma", "property": "point defect", "of": {"defect": "La on Ba's site", "site": ["Ba", "4c", 0.0287, 0.25, 0.1654]}, "method": {"name": "HSE06 supercell at one k-point, with the atoms held where r²SCAN left them after a search in PBEsol, and corrected for its size", "program": "VASP 6.6.1, with our DFT code for the band gap and the permittivities, and pydefect 0.10.1 for the correction"}, "notes": ["Charges from +1 to −1 were calculated, in a supercell of 72 atoms whose images lie 10.5 Å apart. There, at one mean-value k-point, away from Γ, VASP relaxed twelve defect structures with PBEsol, and then, with r²SCAN, the best at each charge that the defect held. A relaxation stops, often at its first step in the second functional, once it is predicted to gain under 4 meV more in the first or 8 meV in the second, and that gain is counted. One that runs out of steps may have up to 50 meV left. The size correction (after Kumagai and Oba) uses a static permittivity of 12.8 to 13.0 by axis. Of two sites it is on the one that is lowest at a charge of +1, by 0.37 eV in PBEsol. Its other charges were started only there, and on another site its levels may differ.", "Where La has a partly filled d or f shell, its levels are less sure, since its structures and spins come from semilocal functionals, and a hybrid too can misplace such a shell.", "This La has its usual valence at a charge of +1, so at −1 the last electrons may be trapped on the host's atoms beside it. Only the nearest neighbours are listed, so longer bonds may be left out.", "The remaining notes are on the crystal's structure and ground state.", "The gap in r²SCAN is typically 20 to 30% too narrow, by our tests."], "caution": "Some of these results are doubtful; see the notes after them.", "values": {"host_band_gap_eV": 3.69, "stable_charges": null, "transition_levels": [{"charges": "+1/-1", "above_valence_band_eV": null, "below_conduction_band_eV": null}]}, "structure": {"cell": {"a": 10.607, "b": 4.192, "c": 10.536}, "sites": [["Ba", "4c", 0.0287, 0.25, 0.1654], ["Ba", "4c", 0.1777, 0.25, 0.5144], ["B", "4c", 0.2226, 0.25, 0.8299], ["N", "4c", 0.1422, 0.25, 0.9293], ["N", "4c", 0.3111, 0.25, 0.7397], ["F", "4c", 0.4495, 0.25, 0.0949]], "relaxed_in": "r²SCAN", "starting_structure": "a guess, made by putting other elements into another crystal's structure, and relaxing or resizing it with learned potentials"}, "ground_state": {"method": "r²SCAN", "program": "our DFT code", "energy_above_hull_meV_per_atom": 0, "magnetic_order": "none"}, "notes_on_the_results": {"notes": ["VASP then ran HSE06 on two of the defect's structures and on the perfect cell, with the atoms held. Those are the states that were stable in r²SCAN or might become so, with any other spin that lay lowest in PBEsol but that neither of the two could hold, and the hybrid hasn't tested any other charge. The valence-band top is the perfect cell's highest level, moved by r²SCAN's step from its k-point to the true top, and the gap of 3.7 eV is HSE06's by our DFT code.", "As the Fermi level rises through the gap, the defect's charge seems to go from +1 to −1. (+1/−1) isn't settled: at a charge of 0, the search for a trapped electron found only one that has at most a quarter of its orbital on any one atom, and whose depth this method can't give. Such a carrier can still be a small polaron that one atom shares with its neighbours. By r²SCAN or r²SCAN+rVV10, with the self-interaction taken out, most that we examined had over two thirds of their orbital on seven atoms. Whatever that state's energy, the charges +1 and −1 cross 3.57 eV above the valence-band top and 0.13 eV below the conduction-band bottom, so the donor level is at least that deep. The charge of −1 may not be stable at all, since the state at a charge of 0 may lie lower.", "Counting from the valence-band top, the study from r²SCAN's energies, in the same gap, has (+1/−1) unsettled at 3.49 eV. Not all of that study's levels are settled.", "At a charge of +1, it has 5 N at 2.49 to 2.64 Å and 1 F at 2.55 Å, where Ba had 1 F at 2.66 Å and 5 N at 2.76 to 2.95 Å. At a charge of −1, it has 5 N at 2.54 to 2.78 Å, 1 F at 2.55 Å and 1 B at 2.90 Å, where Ba had 1 F at 2.66 Å and 5 N at 2.76 to 2.95 Å.", "HSE06 often makes so wide a gap too narrow, by a few tenths of an eV or, in the widest, by over 2 eV, so levels may lie further from one edge or both than is given, and one just inside the true gap may be missed."], "on_the_method": {"known_error": "Twenty donors' levels were 0.13 eV from measured ones on average, but the eight deeper than 0.1 eV were 0.3 off and the worst 1.2."}}, "run_times": {"this_property": ["Our DFT code, r²SCAN single point (24 atoms, 24 k-points): 17 s on 4 vCPUs (AMD EPYC).", "Our DFT code, HSE06 single point with band energies (24 atoms, 32 k-points, bands at 1 k-point): 1.7 min on 32 vCPUs (AMD EPYC).", "Our DFT code, r²SCAN single point with band energies (24 atoms, 63 k-points, bands at 4 k-points): 26 s on 4 vCPUs (AMD EPYC).", "Our DFT code, r²SCAN DFPT Γ-point phonons, permittivity and Born charges with their ground state (24 atoms, 32 k-points, further k-points of its own for the field's response): 66 s on 16 vCPUs (AMD EPYC).", "pydefect, finite-size charge corrections, 20 runs: 1 to 6 s each on 4 vCPUs (AMD EPYC), summing to 49 s.", "Its runs, timed or not, include those on the perfect crystal, and the semilocal search for the defect's structures."]}}